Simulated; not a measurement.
{"series": "XPS shifts: oxygen vacancies in amorphous In–Ga–Zn oxides in which Zn is 1/4 of the cations", "what_changes": "how much of the rest is Ga, in place of In, and the rate of cooling where the members' names differ in it", "about": "These values are gathered from the members' own records, and the series may have further members that aren't given here. A pair of members is compared in the methods that have both. The methods disagree on it if two put it in opposite orders, each by more than any stated margin, and it's otherwise too close to tell if one is within that margin. Signs are counted likewise. A percentage is null where the mean size is within the margin. Agreement between methods doesn't show that they're right.", "quantities": [{"quantity": "the mean over a film of the Ga 2p shift of a metal with a share of the trapped electrons at charge 0, with the hole, in eV", "methods_and_checks": ["Plane-wave PAW DFT in VASP 6.6.1, with the potentials In_d, Ga_d_GW, Zn, O and H, at 450 eV, in a periodic amorphous cell of about 72 metal atoms, made self-consistent at the one k-point (¼, ¼, ¼). Each run begins with a rough one in PBEsol, which in a charged cell gives a BRMIX warning, as it starts from neutral atoms. Every run is a single point at a structure that r²SCAN relaxed in our DFT code, in a cell that a learned potential had quenched. A defect's structure is a minimum from a search about one site. It needn't be the lowest there, nor its charge the stable one. The cell has one defect for about 100 O, and a uniform background cancels any charge. Its O are matched to the perfect film's by the least movement, which also names any vacant site, and a distance from the defect is from the nearest of that site and its H. r²SCAN and LAK are meta-GGAs, and HSE06 is a screened hybrid. A shift is a core electron's binding energy, as XPS sees it, less its element's mean in the perfect cell. An initial-state shift has no hole, and is that of the depth of r²SCAN's 1s level, for the metals too. A shift with the hole comes from the cost in total energy of taking an electron from one atom's O 1s, In 3d, Ga 2p or Zn 2p shell and out of the cell, while the valence electrons relax, without spin, and the atoms and the other core electrons are held. That cost less the 1s level's depth is set against its mean over eight O, or two atoms of that metal, drawn at random from the perfect cell, and the difference is added to the initial-state shift. A defect's cell is aligned with the perfect one on the levels of the half of the atoms that lie furthest from the defect. The atoms described are any hydroxyl's O, the nearest metal to any H on metal and, where electrons are trapped, the nearby metal or pair of metals whose spheres gain most s electrons in r²SCAN. Beside an H, those must also match the metals that hold the electrons in our DFT code. If that leaves no O or no metal, the most changed one is added, which is that within 4 Å whose 1s level the defect moves most, up or down. In, Ga and Zn count as bonded to O within 2.65, 2.35 and 2.5 Å, and to H within 2.45, 2.2 and 2.25, and H to O within 1.3. An initial-state shift can have the wrong sign beside a defect: in our first 450 or so defects, r²SCAN's hole added 0.4 to 1.0 eV at a hydroxyl, and took 0.3 to 1.0 eV from a metal with trapped electrons, 0.2 ± 0.1 from a hydride's metal and 0.1 ± 0.2 from an O beside a vacancy. Beside a charged defect that was alone, with no free carriers, the shifts would be roughly 0.2 eV higher for each positive charge and lower for each negative one, which can be 100% of them, and that isn't added. The few drawn atoms leave the zero of the shifts with a hole unsure by about 0.04 eV, or 8% of a shift of 0.5 eV. In five defects' cells, a cutoff of 600 eV or four k-points moved r²SCAN's shifts by at most 0.01 eV, or 2% of their mean size. Between gases, such shifts were within about 5% of those of PySCF with all electrons, though each metal had only two or three gases. No larger cell was tried, and no second code has repeated a film. Against hydroxyls' measured O 1s shifts in eight crystalline hydroxides and oxyhydroxides, r²SCAN's were 14% (0.16 eV) off on average, mostly too small, which passes our bar of 25%. LAK's and HSE06's were 12% off. In amorphous InGaZnO₄, ZnGa₂O₄ and ZnAl₂O₄, seven separations of O 1s from a metal's line, less the same in that metal's own oxide, were 92% (0.23 eV) off in r²SCAN, which misses that bar, though the sources themselves scatter by 0.1 to 0.3 eV. The shifts of metal–metal bonds in GaSe and InSe had the right sign and were 33% too small, but are too few for a test. No shift at a vacancy or a hydride was checked. Sites with no such form, which can be most of them, give no value. Two sites that lead to one form count once, and a quantity is over those that have it in all its methods. The methods share their atoms, so they can agree on a difference that is only the sample's scatter."], "members": [{"member": "In:Ga:Zn = 2:1:1, cooled at 10 K/ps", "note": "Over 21 values, with a standard error of about 0.05. In 1, the form is shallow in r²SCAN, and may ionise in a larger cell.", "r²SCAN": -0.28, "LAK": -0.3, "HSE06": -0.3}, {"member": "In:Ga:Zn = 1:2:1, cooled at 10 K/ps", "note": "Over 38 values, with a standard error of about 0.04. In 7, the form leaves a lasting rearrangement of the film.", "r²SCAN": -0.32, "LAK": -0.35, "HSE06": -0.35}], "agreement": {"margin": 0.08, "all methods": {"on_each_member's_sign": {"agree": 2, "disagree": 0}, "on_each_pair's_order": {"agree": 0, "disagree": 0, "too_close_to_tell": 1}}, "LAK against r²SCAN": {"on_each_member's_sign": {"agree": 2, "disagree": 0}, "on_each_pair's_order": {"agree": 0, "disagree": 0, "too_close_to_tell": 1}, "mean_difference": -0.025, "mean_absolute_difference_as_percent_of_the_mean_size": 8.3, "mean_absolute_difference_in_changes_between_members_as_percent_of_their_mean_size": null}, "HSE06 against r²SCAN": {"on_each_member's_sign": {"agree": 2, "disagree": 0}, "on_each_pair's_order": {"agree": 0, "disagree": 0, "too_close_to_tell": 1}, "mean_difference": -0.025, "mean_absolute_difference_as_percent_of_the_mean_size": 8.3, "mean_absolute_difference_in_changes_between_members_as_percent_of_their_mean_size": null}}}, {"quantity": "the mean over a film of the Ga 2p shift of the most changed metal within 4 Å at charge +2, with the hole, in eV", "methods_and_checks": ["Plane-wave PAW DFT in VASP 6.6.1, with the potentials In_d, Ga_d_GW, Zn, O and H, at 450 eV, in a periodic amorphous cell of about 72 metal atoms, made self-consistent at the one k-point (¼, ¼, ¼). Each run begins with a rough one in PBEsol, which in a charged cell gives a BRMIX warning, as it starts from neutral atoms. Every run is a single point at a structure that r²SCAN relaxed in our DFT code, in a cell that a learned potential had quenched. A defect's structure is a minimum from a search about one site. It needn't be the lowest there, nor its charge the stable one. The cell has one defect for about 100 O, and a uniform background cancels any charge. Its O are matched to the perfect film's by the least movement, which also names any vacant site, and a distance from the defect is from the nearest of that site and its H. r²SCAN and LAK are meta-GGAs, and HSE06 is a screened hybrid. A shift is a core electron's binding energy, as XPS sees it, less its element's mean in the perfect cell. An initial-state shift has no hole, and is that of the depth of r²SCAN's 1s level, for the metals too. A shift with the hole comes from the cost in total energy of taking an electron from one atom's O 1s, In 3d, Ga 2p or Zn 2p shell and out of the cell, while the valence electrons relax, without spin, and the atoms and the other core electrons are held. That cost less the 1s level's depth is set against its mean over eight O, or two atoms of that metal, drawn at random from the perfect cell, and the difference is added to the initial-state shift. A defect's cell is aligned with the perfect one on the levels of the half of the atoms that lie furthest from the defect. The atoms described are any hydroxyl's O, the nearest metal to any H on metal and, where electrons are trapped, the nearby metal or pair of metals whose spheres gain most s electrons in r²SCAN. Beside an H, those must also match the metals that hold the electrons in our DFT code. If that leaves no O or no metal, the most changed one is added, which is that within 4 Å whose 1s level the defect moves most, up or down. In, Ga and Zn count as bonded to O within 2.65, 2.35 and 2.5 Å, and to H within 2.45, 2.2 and 2.25, and H to O within 1.3. An initial-state shift can have the wrong sign beside a defect: in our first 450 or so defects, r²SCAN's hole added 0.4 to 1.0 eV at a hydroxyl, and took 0.3 to 1.0 eV from a metal with trapped electrons, 0.2 ± 0.1 from a hydride's metal and 0.1 ± 0.2 from an O beside a vacancy. Beside a charged defect that was alone, with no free carriers, the shifts would be roughly 0.2 eV higher for each positive charge and lower for each negative one, which can be 100% of them, and that isn't added. The few drawn atoms leave the zero of the shifts with a hole unsure by about 0.04 eV, or 8% of a shift of 0.5 eV. In five defects' cells, a cutoff of 600 eV or four k-points moved r²SCAN's shifts by at most 0.01 eV, or 2% of their mean size. Between gases, such shifts were within about 5% of those of PySCF with all electrons, though each metal had only two or three gases. No larger cell was tried, and no second code has repeated a film. Against hydroxyls' measured O 1s shifts in eight crystalline hydroxides and oxyhydroxides, r²SCAN's were 14% (0.16 eV) off on average, mostly too small, which passes our bar of 25%. LAK's and HSE06's were 12% off. In amorphous InGaZnO₄, ZnGa₂O₄ and ZnAl₂O₄, seven separations of O 1s from a metal's line, less the same in that metal's own oxide, were 92% (0.23 eV) off in r²SCAN, which misses that bar, though the sources themselves scatter by 0.1 to 0.3 eV. The shifts of metal–metal bonds in GaSe and InSe had the right sign and were 33% too small, but are too few for a test. No shift at a vacancy or a hydride was checked. Sites with no such form, which can be most of them, give no value. Two sites that lead to one form count once, and a quantity is over those that have it in all its methods. The methods share their atoms, so they can agree on a difference that is only the sample's scatter."], "members": [{"member": "In:Ga:Zn = 2:1:1, cooled at 10 K/ps", "note": "Over 5 values, with a standard error of about 0.20. In 3, the form leaves a lasting rearrangement of the film. In 2, the form lies over another that a wider search found at its site.", "r²SCAN": 0.39, "LAK": 0.39, "HSE06": 0.42}, {"member": "In:Ga:Zn = 1:2:1, cooled at 10 K/ps", "note": "Over 16 values, with a standard error of about 0.08. In 6, the form leaves a lasting rearrangement of the film. In 2, the form lies over another that a wider search found at its site. In 1, the form relaxes to another structure in HSE06.", "r²SCAN": 0.58, "LAK": 0.59, "HSE06": 0.63}], "agreement": {"margin": 0.29, "all methods": {"on_each_member's_sign": {"agree": 2, "disagree": 0}, "on_each_pair's_order": {"agree": 0, "disagree": 0, "too_close_to_tell": 1}}, "LAK against r²SCAN": {"on_each_member's_sign": {"agree": 2, "disagree": 0}, "on_each_pair's_order": {"agree": 0, "disagree": 0, "too_close_to_tell": 1}, "mean_difference": 0.005, "mean_absolute_difference_as_percent_of_the_mean_size": 1.0, "mean_absolute_difference_in_changes_between_members_as_percent_of_their_mean_size": null}, "HSE06 against r²SCAN": {"on_each_member's_sign": {"agree": 2, "disagree": 0}, "on_each_pair's_order": {"agree": 0, "disagree": 0, "too_close_to_tell": 1}, "mean_difference": 0.04, "mean_absolute_difference_as_percent_of_the_mean_size": 8.2, "mean_absolute_difference_in_changes_between_members_as_percent_of_their_mean_size": null}}}, {"quantity": "the mean over a film of the In 3d shift of a metal with a share of the trapped electrons at charge 0, with the hole, in eV", "methods_and_checks": ["Plane-wave PAW DFT in VASP 6.6.1, with the potentials In_d, Ga_d_GW, Zn, O and H, at 450 eV, in a periodic amorphous cell of about 72 metal atoms, made self-consistent at the one k-point (¼, ¼, ¼). Each run begins with a rough one in PBEsol, which in a charged cell gives a BRMIX warning, as it starts from neutral atoms. Every run is a single point at a structure that r²SCAN relaxed in our DFT code, in a cell that a learned potential had quenched. A defect's structure is a minimum from a search about one site. It needn't be the lowest there, nor its charge the stable one. The cell has one defect for about 100 O, and a uniform background cancels any charge. Its O are matched to the perfect film's by the least movement, which also names any vacant site, and a distance from the defect is from the nearest of that site and its H. r²SCAN and LAK are meta-GGAs, and HSE06 is a screened hybrid. A shift is a core electron's binding energy, as XPS sees it, less its element's mean in the perfect cell. An initial-state shift has no hole, and is that of the depth of r²SCAN's 1s level, for the metals too. A shift with the hole comes from the cost in total energy of taking an electron from one atom's O 1s, In 3d, Ga 2p or Zn 2p shell and out of the cell, while the valence electrons relax, without spin, and the atoms and the other core electrons are held. That cost less the 1s level's depth is set against its mean over eight O, or two atoms of that metal, drawn at random from the perfect cell, and the difference is added to the initial-state shift. A defect's cell is aligned with the perfect one on the levels of the half of the atoms that lie furthest from the defect. The atoms described are any hydroxyl's O, the nearest metal to any H on metal and, where electrons are trapped, the nearby metal or pair of metals whose spheres gain most s electrons in r²SCAN. Beside an H, those must also match the metals that hold the electrons in our DFT code. If that leaves no O or no metal, the most changed one is added, which is that within 4 Å whose 1s level the defect moves most, up or down. In, Ga and Zn count as bonded to O within 2.65, 2.35 and 2.5 Å, and to H within 2.45, 2.2 and 2.25, and H to O within 1.3. An initial-state shift can have the wrong sign beside a defect: in our first 450 or so defects, r²SCAN's hole added 0.4 to 1.0 eV at a hydroxyl, and took 0.3 to 1.0 eV from a metal with trapped electrons, 0.2 ± 0.1 from a hydride's metal and 0.1 ± 0.2 from an O beside a vacancy. Beside a charged defect that was alone, with no free carriers, the shifts would be roughly 0.2 eV higher for each positive charge and lower for each negative one, which can be 100% of them, and that isn't added. The few drawn atoms leave the zero of the shifts with a hole unsure by about 0.04 eV, or 8% of a shift of 0.5 eV. In five defects' cells, a cutoff of 600 eV or four k-points moved r²SCAN's shifts by at most 0.01 eV, or 2% of their mean size. Between gases, such shifts were within about 5% of those of PySCF with all electrons, though each metal had only two or three gases. No larger cell was tried, and no second code has repeated a film. Against hydroxyls' measured O 1s shifts in eight crystalline hydroxides and oxyhydroxides, r²SCAN's were 14% (0.16 eV) off on average, mostly too small, which passes our bar of 25%. LAK's and HSE06's were 12% off. In amorphous InGaZnO₄, ZnGa₂O₄ and ZnAl₂O₄, seven separations of O 1s from a metal's line, less the same in that metal's own oxide, were 92% (0.23 eV) off in r²SCAN, which misses that bar, though the sources themselves scatter by 0.1 to 0.3 eV. The shifts of metal–metal bonds in GaSe and InSe had the right sign and were 33% too small, but are too few for a test. No shift at a vacancy or a hydride was checked. Sites with no such form, which can be most of them, give no value. Two sites that lead to one form count once, and a quantity is over those that have it in all its methods. The methods share their atoms, so they can agree on a difference that is only the sample's scatter."], "members": [{"member": "In:Ga:Zn = 2:1:1, cooled at 10 K/ps", "note": "Over 35 values, with a standard error of about 0.04. In 7, the form leaves a lasting rearrangement of the film. In 3, the form is shallow in r²SCAN, and may ionise in a larger cell. In 1, the form lies over another that a wider search found at its site.", "r²SCAN": -0.28, "LAK": -0.3, "HSE06": -0.33}, {"member": "In:Ga:Zn = 1:2:1, cooled at 10 K/ps", "note": "Over 17 values, with a standard error of about 0.08. In 5, the form leaves a lasting rearrangement of the film.", "r²SCAN": -0.34, "LAK": -0.34, "HSE06": -0.39}], "agreement": {"margin": 0.12, "all methods": {"on_each_member's_sign": {"agree": 2, "disagree": 0}, "on_each_pair's_order": {"agree": 0, "disagree": 0, "too_close_to_tell": 1}}, "LAK against r²SCAN": {"on_each_member's_sign": {"agree": 2, "disagree": 0}, "on_each_pair's_order": {"agree": 0, "disagree": 0, "too_close_to_tell": 1}, "mean_difference": -0.01, "mean_absolute_difference_as_percent_of_the_mean_size": 3.2, "mean_absolute_difference_in_changes_between_members_as_percent_of_their_mean_size": null}, "HSE06 against r²SCAN": {"on_each_member's_sign": {"agree": 2, "disagree": 0}, "on_each_pair's_order": {"agree": 0, "disagree": 0, "too_close_to_tell": 1}, "mean_difference": -0.05, "mean_absolute_difference_as_percent_of_the_mean_size": 16.1, "mean_absolute_difference_in_changes_between_members_as_percent_of_their_mean_size": null}}}, {"quantity": "the mean over a film of the In 3d shift of the most changed metal within 4 Å at charge +2, with the hole, in eV", "methods_and_checks": ["Plane-wave PAW DFT in VASP 6.6.1, with the potentials In_d, Ga_d_GW, Zn, O and H, at 450 eV, in a periodic amorphous cell of about 72 metal atoms, made self-consistent at the one k-point (¼, ¼, ¼). Each run begins with a rough one in PBEsol, which in a charged cell gives a BRMIX warning, as it starts from neutral atoms. Every run is a single point at a structure that r²SCAN relaxed in our DFT code, in a cell that a learned potential had quenched. A defect's structure is a minimum from a search about one site. It needn't be the lowest there, nor its charge the stable one. The cell has one defect for about 100 O, and a uniform background cancels any charge. Its O are matched to the perfect film's by the least movement, which also names any vacant site, and a distance from the defect is from the nearest of that site and its H. r²SCAN and LAK are meta-GGAs, and HSE06 is a screened hybrid. A shift is a core electron's binding energy, as XPS sees it, less its element's mean in the perfect cell. An initial-state shift has no hole, and is that of the depth of r²SCAN's 1s level, for the metals too. A shift with the hole comes from the cost in total energy of taking an electron from one atom's O 1s, In 3d, Ga 2p or Zn 2p shell and out of the cell, while the valence electrons relax, without spin, and the atoms and the other core electrons are held. That cost less the 1s level's depth is set against its mean over eight O, or two atoms of that metal, drawn at random from the perfect cell, and the difference is added to the initial-state shift. A defect's cell is aligned with the perfect one on the levels of the half of the atoms that lie furthest from the defect. The atoms described are any hydroxyl's O, the nearest metal to any H on metal and, where electrons are trapped, the nearby metal or pair of metals whose spheres gain most s electrons in r²SCAN. Beside an H, those must also match the metals that hold the electrons in our DFT code. If that leaves no O or no metal, the most changed one is added, which is that within 4 Å whose 1s level the defect moves most, up or down. In, Ga and Zn count as bonded to O within 2.65, 2.35 and 2.5 Å, and to H within 2.45, 2.2 and 2.25, and H to O within 1.3. An initial-state shift can have the wrong sign beside a defect: in our first 450 or so defects, r²SCAN's hole added 0.4 to 1.0 eV at a hydroxyl, and took 0.3 to 1.0 eV from a metal with trapped electrons, 0.2 ± 0.1 from a hydride's metal and 0.1 ± 0.2 from an O beside a vacancy. Beside a charged defect that was alone, with no free carriers, the shifts would be roughly 0.2 eV higher for each positive charge and lower for each negative one, which can be 100% of them, and that isn't added. The few drawn atoms leave the zero of the shifts with a hole unsure by about 0.04 eV, or 8% of a shift of 0.5 eV. In five defects' cells, a cutoff of 600 eV or four k-points moved r²SCAN's shifts by at most 0.01 eV, or 2% of their mean size. Between gases, such shifts were within about 5% of those of PySCF with all electrons, though each metal had only two or three gases. No larger cell was tried, and no second code has repeated a film. Against hydroxyls' measured O 1s shifts in eight crystalline hydroxides and oxyhydroxides, r²SCAN's were 14% (0.16 eV) off on average, mostly too small, which passes our bar of 25%. LAK's and HSE06's were 12% off. In amorphous InGaZnO₄, ZnGa₂O₄ and ZnAl₂O₄, seven separations of O 1s from a metal's line, less the same in that metal's own oxide, were 92% (0.23 eV) off in r²SCAN, which misses that bar, though the sources themselves scatter by 0.1 to 0.3 eV. The shifts of metal–metal bonds in GaSe and InSe had the right sign and were 33% too small, but are too few for a test. No shift at a vacancy or a hydride was checked. Sites with no such form, which can be most of them, give no value. Two sites that lead to one form count once, and a quantity is over those that have it in all its methods. The methods share their atoms, so they can agree on a difference that is only the sample's scatter."], "members": [{"member": "In:Ga:Zn = 2:1:1, cooled at 10 K/ps", "note": "Over 17 values, with a standard error of about 0.09. In 6, the form leaves a lasting rearrangement of the film. In 1, the form lies over another that a wider search found at its site.", "r²SCAN": 0.4, "LAK": 0.41, "HSE06": 0.45}, {"member": "In:Ga:Zn = 1:2:1, cooled at 10 K/ps", "note": "Over 6 values, with a standard error of about 0.21. In 3, the form leaves a lasting rearrangement of the film. In 1, the form lies over another that a wider search found at its site. In 1, the form relaxes to another structure in HSE06.", "r²SCAN": 0.39, "LAK": 0.38, "HSE06": 0.43}], "agreement": {"margin": 0.29, "all methods": {"on_each_member's_sign": {"agree": 2, "disagree": 0}, "on_each_pair's_order": {"agree": 0, "disagree": 0, "too_close_to_tell": 1}}, "LAK against r²SCAN": {"on_each_member's_sign": {"agree": 2, "disagree": 0}, "on_each_pair's_order": {"agree": 0, "disagree": 0, "too_close_to_tell": 1}, "mean_difference": 0.0, "mean_absolute_difference_as_percent_of_the_mean_size": 2.5, "mean_absolute_difference_in_changes_between_members_as_percent_of_their_mean_size": null}, "HSE06 against r²SCAN": {"on_each_member's_sign": {"agree": 2, "disagree": 0}, "on_each_pair's_order": {"agree": 0, "disagree": 0, "too_close_to_tell": 1}, "mean_difference": 0.045, "mean_absolute_difference_as_percent_of_the_mean_size": 11.4, "mean_absolute_difference_in_changes_between_members_as_percent_of_their_mean_size": null}}}, {"quantity": "the mean over a film of the O 1s shift of the most changed O within 4 Å at charge +2, with the hole, in eV", "methods_and_checks": ["Plane-wave PAW DFT in VASP 6.6.1, with the potentials In_d, Ga_d_GW, Zn, O and H, at 450 eV, in a periodic amorphous cell of about 72 metal atoms, made self-consistent at the one k-point (¼, ¼, ¼). Each run begins with a rough one in PBEsol, which in a charged cell gives a BRMIX warning, as it starts from neutral atoms. Every run is a single point at a structure that r²SCAN relaxed in our DFT code, in a cell that a learned potential had quenched. A defect's structure is a minimum from a search about one site. It needn't be the lowest there, nor its charge the stable one. The cell has one defect for about 100 O, and a uniform background cancels any charge. Its O are matched to the perfect film's by the least movement, which also names any vacant site, and a distance from the defect is from the nearest of that site and its H. r²SCAN and LAK are meta-GGAs, and HSE06 is a screened hybrid. A shift is a core electron's binding energy, as XPS sees it, less its element's mean in the perfect cell. An initial-state shift has no hole, and is that of the depth of r²SCAN's 1s level, for the metals too. A shift with the hole comes from the cost in total energy of taking an electron from one atom's O 1s, In 3d, Ga 2p or Zn 2p shell and out of the cell, while the valence electrons relax, without spin, and the atoms and the other core electrons are held. That cost less the 1s level's depth is set against its mean over eight O, or two atoms of that metal, drawn at random from the perfect cell, and the difference is added to the initial-state shift. A defect's cell is aligned with the perfect one on the levels of the half of the atoms that lie furthest from the defect. The atoms described are any hydroxyl's O, the nearest metal to any H on metal and, where electrons are trapped, the nearby metal or pair of metals whose spheres gain most s electrons in r²SCAN. Beside an H, those must also match the metals that hold the electrons in our DFT code. If that leaves no O or no metal, the most changed one is added, which is that within 4 Å whose 1s level the defect moves most, up or down. In, Ga and Zn count as bonded to O within 2.65, 2.35 and 2.5 Å, and to H within 2.45, 2.2 and 2.25, and H to O within 1.3. An initial-state shift can have the wrong sign beside a defect: in our first 450 or so defects, r²SCAN's hole added 0.4 to 1.0 eV at a hydroxyl, and took 0.3 to 1.0 eV from a metal with trapped electrons, 0.2 ± 0.1 from a hydride's metal and 0.1 ± 0.2 from an O beside a vacancy. Beside a charged defect that was alone, with no free carriers, the shifts would be roughly 0.2 eV higher for each positive charge and lower for each negative one, which can be 100% of them, and that isn't added. The few drawn atoms leave the zero of the shifts with a hole unsure by about 0.04 eV, or 8% of a shift of 0.5 eV. In five defects' cells, a cutoff of 600 eV or four k-points moved r²SCAN's shifts by at most 0.01 eV, or 2% of their mean size. Between gases, such shifts were within about 5% of those of PySCF with all electrons, though each metal had only two or three gases. No larger cell was tried, and no second code has repeated a film. Against hydroxyls' measured O 1s shifts in eight crystalline hydroxides and oxyhydroxides, r²SCAN's were 14% (0.16 eV) off on average, mostly too small, which passes our bar of 25%. LAK's and HSE06's were 12% off. In amorphous InGaZnO₄, ZnGa₂O₄ and ZnAl₂O₄, seven separations of O 1s from a metal's line, less the same in that metal's own oxide, were 92% (0.23 eV) off in r²SCAN, which misses that bar, though the sources themselves scatter by 0.1 to 0.3 eV. The shifts of metal–metal bonds in GaSe and InSe had the right sign and were 33% too small, but are too few for a test. No shift at a vacancy or a hydride was checked. Sites with no such form, which can be most of them, give no value. Two sites that lead to one form count once, and a quantity is over those that have it in all its methods. The methods share their atoms, so they can agree on a difference that is only the sample's scatter."], "members": [{"member": "In:Ga:Zn = 2:1:1, cooled at 10 K/ps", "note": "Over 34 values, with a standard error of about 0.07. In 4, the form lies over another that a wider search found at its site. In 1, the form relaxes to another structure in HSE06. In 16, the form leaves a lasting rearrangement of the film.", "r²SCAN": 0.39, "LAK": 0.4, "HSE06": 0.41}, {"member": "In:Ga:Zn = 1:2:1, cooled at 10 K/ps", "note": "Over 34 values, with a standard error of about 0.07. In 12, the form leaves a lasting rearrangement of the film. In 4, the form lies over another that a wider search found at its site. In 2, the form relaxes to another structure in HSE06.", "r²SCAN": 0.47, "LAK": 0.48, "HSE06": 0.49}], "agreement": {"margin": 0.11, "all methods": {"on_each_member's_sign": {"agree": 2, "disagree": 0}, "on_each_pair's_order": {"agree": 0, "disagree": 0, "too_close_to_tell": 1}}, "LAK against r²SCAN": {"on_each_member's_sign": {"agree": 2, "disagree": 0}, "on_each_pair's_order": {"agree": 0, "disagree": 0, "too_close_to_tell": 1}, "mean_difference": 0.01, "mean_absolute_difference_as_percent_of_the_mean_size": 2.3, "mean_absolute_difference_in_changes_between_members_as_percent_of_their_mean_size": null}, "HSE06 against r²SCAN": {"on_each_member's_sign": {"agree": 2, "disagree": 0}, "on_each_pair's_order": {"agree": 0, "disagree": 0, "too_close_to_tell": 1}, "mean_difference": 0.02, "mean_absolute_difference_as_percent_of_the_mean_size": 4.7, "mean_absolute_difference_in_changes_between_members_as_percent_of_their_mean_size": null}}}, {"quantity": "the mean over a film of the O 1s shift of the most changed O within 4 Å at charge 0, with the hole, in eV", "methods_and_checks": ["Plane-wave PAW DFT in VASP 6.6.1, with the potentials In_d, Ga_d_GW, Zn, O and H, at 450 eV, in a periodic amorphous cell of about 72 metal atoms, made self-consistent at the one k-point (¼, ¼, ¼). Each run begins with a rough one in PBEsol, which in a charged cell gives a BRMIX warning, as it starts from neutral atoms. Every run is a single point at a structure that r²SCAN relaxed in our DFT code, in a cell that a learned potential had quenched. A defect's structure is a minimum from a search about one site. It needn't be the lowest there, nor its charge the stable one. The cell has one defect for about 100 O, and a uniform background cancels any charge. Its O are matched to the perfect film's by the least movement, which also names any vacant site, and a distance from the defect is from the nearest of that site and its H. r²SCAN and LAK are meta-GGAs, and HSE06 is a screened hybrid. A shift is a core electron's binding energy, as XPS sees it, less its element's mean in the perfect cell. An initial-state shift has no hole, and is that of the depth of r²SCAN's 1s level, for the metals too. A shift with the hole comes from the cost in total energy of taking an electron from one atom's O 1s, In 3d, Ga 2p or Zn 2p shell and out of the cell, while the valence electrons relax, without spin, and the atoms and the other core electrons are held. That cost less the 1s level's depth is set against its mean over eight O, or two atoms of that metal, drawn at random from the perfect cell, and the difference is added to the initial-state shift. A defect's cell is aligned with the perfect one on the levels of the half of the atoms that lie furthest from the defect. The atoms described are any hydroxyl's O, the nearest metal to any H on metal and, where electrons are trapped, the nearby metal or pair of metals whose spheres gain most s electrons in r²SCAN. Beside an H, those must also match the metals that hold the electrons in our DFT code. If that leaves no O or no metal, the most changed one is added, which is that within 4 Å whose 1s level the defect moves most, up or down. In, Ga and Zn count as bonded to O within 2.65, 2.35 and 2.5 Å, and to H within 2.45, 2.2 and 2.25, and H to O within 1.3. An initial-state shift can have the wrong sign beside a defect: in our first 450 or so defects, r²SCAN's hole added 0.4 to 1.0 eV at a hydroxyl, and took 0.3 to 1.0 eV from a metal with trapped electrons, 0.2 ± 0.1 from a hydride's metal and 0.1 ± 0.2 from an O beside a vacancy. Beside a charged defect that was alone, with no free carriers, the shifts would be roughly 0.2 eV higher for each positive charge and lower for each negative one, which can be 100% of them, and that isn't added. The few drawn atoms leave the zero of the shifts with a hole unsure by about 0.04 eV, or 8% of a shift of 0.5 eV. In five defects' cells, a cutoff of 600 eV or four k-points moved r²SCAN's shifts by at most 0.01 eV, or 2% of their mean size. Between gases, such shifts were within about 5% of those of PySCF with all electrons, though each metal had only two or three gases. No larger cell was tried, and no second code has repeated a film. Against hydroxyls' measured O 1s shifts in eight crystalline hydroxides and oxyhydroxides, r²SCAN's were 14% (0.16 eV) off on average, mostly too small, which passes our bar of 25%. LAK's and HSE06's were 12% off. In amorphous InGaZnO₄, ZnGa₂O₄ and ZnAl₂O₄, seven separations of O 1s from a metal's line, less the same in that metal's own oxide, were 92% (0.23 eV) off in r²SCAN, which misses that bar, though the sources themselves scatter by 0.1 to 0.3 eV. The shifts of metal–metal bonds in GaSe and InSe had the right sign and were 33% too small, but are too few for a test. No shift at a vacancy or a hydride was checked. Sites with no such form, which can be most of them, give no value. Two sites that lead to one form count once, and a quantity is over those that have it in all its methods. The methods share their atoms, so they can agree on a difference that is only the sample's scatter."], "members": [{"member": "In:Ga:Zn = 2:1:1, cooled at 10 K/ps", "note": "Over 33 values, with a standard error of about 0.06. In 4, the form leaves a lasting rearrangement of the film. In 3, the form is shallow in r²SCAN, and may ionise in a larger cell. In 1, the form lies over another that a wider search found at its site.", "r²SCAN": -0.04, "LAK": -0.06, "HSE06": -0.06}, {"member": "In:Ga:Zn = 1:2:1, cooled at 10 K/ps", "note": "Over 32 values, with a standard error of about 0.09. In 7, the form leaves a lasting rearrangement of the film.", "r²SCAN": -0.12, "HSE06": -0.14}]}, {"quantity": "the mean over a film of the Zn 2p shift of a metal with a share of the trapped electrons at charge 0, with the hole, in eV", "methods_and_checks": ["Plane-wave PAW DFT in VASP 6.6.1, with the potentials In_d, Ga_d_GW, Zn, O and H, at 450 eV, in a periodic amorphous cell of about 72 metal atoms, made self-consistent at the one k-point (¼, ¼, ¼). Each run begins with a rough one in PBEsol, which in a charged cell gives a BRMIX warning, as it starts from neutral atoms. Every run is a single point at a structure that r²SCAN relaxed in our DFT code, in a cell that a learned potential had quenched. A defect's structure is a minimum from a search about one site. It needn't be the lowest there, nor its charge the stable one. The cell has one defect for about 100 O, and a uniform background cancels any charge. Its O are matched to the perfect film's by the least movement, which also names any vacant site, and a distance from the defect is from the nearest of that site and its H. r²SCAN and LAK are meta-GGAs, and HSE06 is a screened hybrid. A shift is a core electron's binding energy, as XPS sees it, less its element's mean in the perfect cell. An initial-state shift has no hole, and is that of the depth of r²SCAN's 1s level, for the metals too. A shift with the hole comes from the cost in total energy of taking an electron from one atom's O 1s, In 3d, Ga 2p or Zn 2p shell and out of the cell, while the valence electrons relax, without spin, and the atoms and the other core electrons are held. That cost less the 1s level's depth is set against its mean over eight O, or two atoms of that metal, drawn at random from the perfect cell, and the difference is added to the initial-state shift. A defect's cell is aligned with the perfect one on the levels of the half of the atoms that lie furthest from the defect. The atoms described are any hydroxyl's O, the nearest metal to any H on metal and, where electrons are trapped, the nearby metal or pair of metals whose spheres gain most s electrons in r²SCAN. Beside an H, those must also match the metals that hold the electrons in our DFT code. If that leaves no O or no metal, the most changed one is added, which is that within 4 Å whose 1s level the defect moves most, up or down. In, Ga and Zn count as bonded to O within 2.65, 2.35 and 2.5 Å, and to H within 2.45, 2.2 and 2.25, and H to O within 1.3. An initial-state shift can have the wrong sign beside a defect: in our first 450 or so defects, r²SCAN's hole added 0.4 to 1.0 eV at a hydroxyl, and took 0.3 to 1.0 eV from a metal with trapped electrons, 0.2 ± 0.1 from a hydride's metal and 0.1 ± 0.2 from an O beside a vacancy. Beside a charged defect that was alone, with no free carriers, the shifts would be roughly 0.2 eV higher for each positive charge and lower for each negative one, which can be 100% of them, and that isn't added. The few drawn atoms leave the zero of the shifts with a hole unsure by about 0.04 eV, or 8% of a shift of 0.5 eV. In five defects' cells, a cutoff of 600 eV or four k-points moved r²SCAN's shifts by at most 0.01 eV, or 2% of their mean size. Between gases, such shifts were within about 5% of those of PySCF with all electrons, though each metal had only two or three gases. No larger cell was tried, and no second code has repeated a film. Against hydroxyls' measured O 1s shifts in eight crystalline hydroxides and oxyhydroxides, r²SCAN's were 14% (0.16 eV) off on average, mostly too small, which passes our bar of 25%. LAK's and HSE06's were 12% off. In amorphous InGaZnO₄, ZnGa₂O₄ and ZnAl₂O₄, seven separations of O 1s from a metal's line, less the same in that metal's own oxide, were 92% (0.23 eV) off in r²SCAN, which misses that bar, though the sources themselves scatter by 0.1 to 0.3 eV. The shifts of metal–metal bonds in GaSe and InSe had the right sign and were 33% too small, but are too few for a test. No shift at a vacancy or a hydride was checked. Sites with no such form, which can be most of them, give no value. Two sites that lead to one form count once, and a quantity is over those that have it in all its methods. The methods share their atoms, so they can agree on a difference that is only the sample's scatter."], "members": [{"member": "In:Ga:Zn = 2:1:1, cooled at 10 K/ps", "note": "Over 6 values, with a standard error of about 0.14. In 2, the form is shallow in r²SCAN, and may ionise in a larger cell. In 1, the form lies over another that a wider search found at its site.", "LAK": 0.09, "HSE06": 0.08}, {"member": "In:Ga:Zn = 1:2:1, cooled at 10 K/ps", "note": "Over 5 values, with a standard error of about 0.16. In 1, the form leaves a lasting rearrangement of the film.", "r²SCAN": -0.02, "LAK": -0.07, "HSE06": -0.08}]}, {"quantity": "the mean over a film of the Zn 2p shift of the most changed metal within 4 Å at charge +2, with the hole, in eV", "methods_and_checks": ["Plane-wave PAW DFT in VASP 6.6.1, with the potentials In_d, Ga_d_GW, Zn, O and H, at 450 eV, in a periodic amorphous cell of about 72 metal atoms, made self-consistent at the one k-point (¼, ¼, ¼). Each run begins with a rough one in PBEsol, which in a charged cell gives a BRMIX warning, as it starts from neutral atoms. Every run is a single point at a structure that r²SCAN relaxed in our DFT code, in a cell that a learned potential had quenched. A defect's structure is a minimum from a search about one site. It needn't be the lowest there, nor its charge the stable one. The cell has one defect for about 100 O, and a uniform background cancels any charge. Its O are matched to the perfect film's by the least movement, which also names any vacant site, and a distance from the defect is from the nearest of that site and its H. r²SCAN and LAK are meta-GGAs, and HSE06 is a screened hybrid. A shift is a core electron's binding energy, as XPS sees it, less its element's mean in the perfect cell. An initial-state shift has no hole, and is that of the depth of r²SCAN's 1s level, for the metals too. A shift with the hole comes from the cost in total energy of taking an electron from one atom's O 1s, In 3d, Ga 2p or Zn 2p shell and out of the cell, while the valence electrons relax, without spin, and the atoms and the other core electrons are held. That cost less the 1s level's depth is set against its mean over eight O, or two atoms of that metal, drawn at random from the perfect cell, and the difference is added to the initial-state shift. A defect's cell is aligned with the perfect one on the levels of the half of the atoms that lie furthest from the defect. The atoms described are any hydroxyl's O, the nearest metal to any H on metal and, where electrons are trapped, the nearby metal or pair of metals whose spheres gain most s electrons in r²SCAN. Beside an H, those must also match the metals that hold the electrons in our DFT code. If that leaves no O or no metal, the most changed one is added, which is that within 4 Å whose 1s level the defect moves most, up or down. In, Ga and Zn count as bonded to O within 2.65, 2.35 and 2.5 Å, and to H within 2.45, 2.2 and 2.25, and H to O within 1.3. An initial-state shift can have the wrong sign beside a defect: in our first 450 or so defects, r²SCAN's hole added 0.4 to 1.0 eV at a hydroxyl, and took 0.3 to 1.0 eV from a metal with trapped electrons, 0.2 ± 0.1 from a hydride's metal and 0.1 ± 0.2 from an O beside a vacancy. Beside a charged defect that was alone, with no free carriers, the shifts would be roughly 0.2 eV higher for each positive charge and lower for each negative one, which can be 100% of them, and that isn't added. The few drawn atoms leave the zero of the shifts with a hole unsure by about 0.04 eV, or 8% of a shift of 0.5 eV. In five defects' cells, a cutoff of 600 eV or four k-points moved r²SCAN's shifts by at most 0.01 eV, or 2% of their mean size. Between gases, such shifts were within about 5% of those of PySCF with all electrons, though each metal had only two or three gases. No larger cell was tried, and no second code has repeated a film. Against hydroxyls' measured O 1s shifts in eight crystalline hydroxides and oxyhydroxides, r²SCAN's were 14% (0.16 eV) off on average, mostly too small, which passes our bar of 25%. LAK's and HSE06's were 12% off. In amorphous InGaZnO₄, ZnGa₂O₄ and ZnAl₂O₄, seven separations of O 1s from a metal's line, less the same in that metal's own oxide, were 92% (0.23 eV) off in r²SCAN, which misses that bar, though the sources themselves scatter by 0.1 to 0.3 eV. The shifts of metal–metal bonds in GaSe and InSe had the right sign and were 33% too small, but are too few for a test. No shift at a vacancy or a hydride was checked. Sites with no such form, which can be most of them, give no value. Two sites that lead to one form count once, and a quantity is over those that have it in all its methods. The methods share their atoms, so they can agree on a difference that is only the sample's scatter."], "members": [{"member": "In:Ga:Zn = 2:1:1, cooled at 10 K/ps", "note": "Over 12 values, with a standard error of about 0.08. In 1, the form lies over another that a wider search found at its site. In 1, the form relaxes to another structure in HSE06. In 7, the form leaves a lasting rearrangement of the film.", "r²SCAN": 0.34, "LAK": 0.34, "HSE06": 0.36}, {"member": "In:Ga:Zn = 1:2:1, cooled at 10 K/ps", "note": "Over 12 values, with a standard error of about 0.10. In 3, the form leaves a lasting rearrangement of the film. In 1, the form lies over another that a wider search found at its site.", "r²SCAN": 0.69, "LAK": 0.68, "HSE06": 0.73}], "agreement": {"margin": 0.14, "all methods": {"on_each_member's_sign": {"agree": 2, "disagree": 0}, "on_each_pair's_order": {"agree": 1, "disagree": 0}}, "LAK against r²SCAN": {"on_each_member's_sign": {"agree": 2, "disagree": 0}, "on_each_pair's_order": {"agree": 1, "disagree": 0}, "mean_difference": -0.005, "mean_absolute_difference_as_percent_of_the_mean_size": 1.0, "mean_absolute_difference_in_changes_between_members_as_percent_of_their_mean_size": 2.9}, "HSE06 against r²SCAN": {"on_each_member's_sign": {"agree": 2, "disagree": 0}, "on_each_pair's_order": {"agree": 1, "disagree": 0}, "mean_difference": 0.03, "mean_absolute_difference_as_percent_of_the_mean_size": 5.8, "mean_absolute_difference_in_changes_between_members_as_percent_of_their_mean_size": 5.7}}}, {"quantity": "the mean over a film of the change from the perfect film in the mean initial-state shift of the O within 4 Å of the defect at charge +2, in eV", "methods_and_checks": ["Plane-wave PAW DFT in VASP 6.6.1, with the potentials In_d, Ga_d_GW, Zn, O and H, at 450 eV, in a periodic amorphous cell of about 72 metal atoms, made self-consistent at the one k-point (¼, ¼, ¼). Each run begins with a rough one in PBEsol, which in a charged cell gives a BRMIX warning, as it starts from neutral atoms. Every run is a single point at a structure that r²SCAN relaxed in our DFT code, in a cell that a learned potential had quenched. A defect's structure is a minimum from a search about one site. It needn't be the lowest there, nor its charge the stable one. The cell has one defect for about 100 O, and a uniform background cancels any charge. Its O are matched to the perfect film's by the least movement, which also names any vacant site, and a distance from the defect is from the nearest of that site and its H. r²SCAN and LAK are meta-GGAs, and HSE06 is a screened hybrid. A shift is a core electron's binding energy, as XPS sees it, less its element's mean in the perfect cell. An initial-state shift has no hole, and is that of the depth of r²SCAN's 1s level, for the metals too. A shift with the hole comes from the cost in total energy of taking an electron from one atom's O 1s, In 3d, Ga 2p or Zn 2p shell and out of the cell, while the valence electrons relax, without spin, and the atoms and the other core electrons are held. That cost less the 1s level's depth is set against its mean over eight O, or two atoms of that metal, drawn at random from the perfect cell, and the difference is added to the initial-state shift. A defect's cell is aligned with the perfect one on the levels of the half of the atoms that lie furthest from the defect. The atoms described are any hydroxyl's O, the nearest metal to any H on metal and, where electrons are trapped, the nearby metal or pair of metals whose spheres gain most s electrons in r²SCAN. Beside an H, those must also match the metals that hold the electrons in our DFT code. If that leaves no O or no metal, the most changed one is added, which is that within 4 Å whose 1s level the defect moves most, up or down. In, Ga and Zn count as bonded to O within 2.65, 2.35 and 2.5 Å, and to H within 2.45, 2.2 and 2.25, and H to O within 1.3. An initial-state shift can have the wrong sign beside a defect: in our first 450 or so defects, r²SCAN's hole added 0.4 to 1.0 eV at a hydroxyl, and took 0.3 to 1.0 eV from a metal with trapped electrons, 0.2 ± 0.1 from a hydride's metal and 0.1 ± 0.2 from an O beside a vacancy. Beside a charged defect that was alone, with no free carriers, the shifts would be roughly 0.2 eV higher for each positive charge and lower for each negative one, which can be 100% of them, and that isn't added. The few drawn atoms leave the zero of the shifts with a hole unsure by about 0.04 eV, or 8% of a shift of 0.5 eV. In five defects' cells, a cutoff of 600 eV or four k-points moved r²SCAN's shifts by at most 0.01 eV, or 2% of their mean size. Between gases, such shifts were within about 5% of those of PySCF with all electrons, though each metal had only two or three gases. No larger cell was tried, and no second code has repeated a film. Against hydroxyls' measured O 1s shifts in eight crystalline hydroxides and oxyhydroxides, r²SCAN's were 14% (0.16 eV) off on average, mostly too small, which passes our bar of 25%. LAK's and HSE06's were 12% off. In amorphous InGaZnO₄, ZnGa₂O₄ and ZnAl₂O₄, seven separations of O 1s from a metal's line, less the same in that metal's own oxide, were 92% (0.23 eV) off in r²SCAN, which misses that bar, though the sources themselves scatter by 0.1 to 0.3 eV. The shifts of metal–metal bonds in GaSe and InSe had the right sign and were 33% too small, but are too few for a test. No shift at a vacancy or a hydride was checked. Sites with no such form, which can be most of them, give no value. Two sites that lead to one form count once, and a quantity is over those that have it in all its methods. The methods share their atoms, so they can agree on a difference that is only the sample's scatter."], "members": [{"member": "In:Ga:Zn = 2:1:1, cooled at 10 K/ps", "note": "Over 34 values, with a standard error of about 0.02. In 4, the form lies over another that a wider search found at its site. In 1, the form relaxes to another structure in HSE06. In 16, the form leaves a lasting rearrangement of the film.", "r²SCAN": 0.17}, {"member": "In:Ga:Zn = 1:2:1, cooled at 10 K/ps", "note": "Over 34 values, with a standard error of about 0.02. In 12, the form leaves a lasting rearrangement of the film. In 4, the form lies over another that a wider search found at its site. In 2, the form relaxes to another structure in HSE06.", "r²SCAN": 0.19}]}, {"quantity": "the mean over a film of the change from the perfect film in the mean initial-state shift of the O within 4 Å of the defect at charge 0, in eV", "methods_and_checks": ["Plane-wave PAW DFT in VASP 6.6.1, with the potentials In_d, Ga_d_GW, Zn, O and H, at 450 eV, in a periodic amorphous cell of about 72 metal atoms, made self-consistent at the one k-point (¼, ¼, ¼). Each run begins with a rough one in PBEsol, which in a charged cell gives a BRMIX warning, as it starts from neutral atoms. Every run is a single point at a structure that r²SCAN relaxed in our DFT code, in a cell that a learned potential had quenched. A defect's structure is a minimum from a search about one site. It needn't be the lowest there, nor its charge the stable one. The cell has one defect for about 100 O, and a uniform background cancels any charge. Its O are matched to the perfect film's by the least movement, which also names any vacant site, and a distance from the defect is from the nearest of that site and its H. r²SCAN and LAK are meta-GGAs, and HSE06 is a screened hybrid. A shift is a core electron's binding energy, as XPS sees it, less its element's mean in the perfect cell. An initial-state shift has no hole, and is that of the depth of r²SCAN's 1s level, for the metals too. A shift with the hole comes from the cost in total energy of taking an electron from one atom's O 1s, In 3d, Ga 2p or Zn 2p shell and out of the cell, while the valence electrons relax, without spin, and the atoms and the other core electrons are held. That cost less the 1s level's depth is set against its mean over eight O, or two atoms of that metal, drawn at random from the perfect cell, and the difference is added to the initial-state shift. A defect's cell is aligned with the perfect one on the levels of the half of the atoms that lie furthest from the defect. The atoms described are any hydroxyl's O, the nearest metal to any H on metal and, where electrons are trapped, the nearby metal or pair of metals whose spheres gain most s electrons in r²SCAN. Beside an H, those must also match the metals that hold the electrons in our DFT code. If that leaves no O or no metal, the most changed one is added, which is that within 4 Å whose 1s level the defect moves most, up or down. In, Ga and Zn count as bonded to O within 2.65, 2.35 and 2.5 Å, and to H within 2.45, 2.2 and 2.25, and H to O within 1.3. An initial-state shift can have the wrong sign beside a defect: in our first 450 or so defects, r²SCAN's hole added 0.4 to 1.0 eV at a hydroxyl, and took 0.3 to 1.0 eV from a metal with trapped electrons, 0.2 ± 0.1 from a hydride's metal and 0.1 ± 0.2 from an O beside a vacancy. Beside a charged defect that was alone, with no free carriers, the shifts would be roughly 0.2 eV higher for each positive charge and lower for each negative one, which can be 100% of them, and that isn't added. The few drawn atoms leave the zero of the shifts with a hole unsure by about 0.04 eV, or 8% of a shift of 0.5 eV. In five defects' cells, a cutoff of 600 eV or four k-points moved r²SCAN's shifts by at most 0.01 eV, or 2% of their mean size. Between gases, such shifts were within about 5% of those of PySCF with all electrons, though each metal had only two or three gases. No larger cell was tried, and no second code has repeated a film. Against hydroxyls' measured O 1s shifts in eight crystalline hydroxides and oxyhydroxides, r²SCAN's were 14% (0.16 eV) off on average, mostly too small, which passes our bar of 25%. LAK's and HSE06's were 12% off. In amorphous InGaZnO₄, ZnGa₂O₄ and ZnAl₂O₄, seven separations of O 1s from a metal's line, less the same in that metal's own oxide, were 92% (0.23 eV) off in r²SCAN, which misses that bar, though the sources themselves scatter by 0.1 to 0.3 eV. The shifts of metal–metal bonds in GaSe and InSe had the right sign and were 33% too small, but are too few for a test. No shift at a vacancy or a hydride was checked. Sites with no such form, which can be most of them, give no value. Two sites that lead to one form count once, and a quantity is over those that have it in all its methods. The methods share their atoms, so they can agree on a difference that is only the sample's scatter."], "members": [{"member": "In:Ga:Zn = 2:1:1, cooled at 10 K/ps", "note": "Over 33 values, with a standard error of about 0.01. In 4, the form leaves a lasting rearrangement of the film. In 3, the form is shallow in r²SCAN, and may ionise in a larger cell. In 1, the form lies over another that a wider search found at its site.", "r²SCAN": 0.05}, {"member": "In:Ga:Zn = 1:2:1, cooled at 10 K/ps", "note": "Over 32 values, with a standard error of about 0.01. In 7, the form leaves a lasting rearrangement of the film.", "r²SCAN": 0.0}]}, {"quantity": "the mean over a film of the change from the perfect film in the number of the cell's O with an initial-state shift of over +0.8 eV at charge +2", "methods_and_checks": ["Plane-wave PAW DFT in VASP 6.6.1, with the potentials In_d, Ga_d_GW, Zn, O and H, at 450 eV, in a periodic amorphous cell of about 72 metal atoms, made self-consistent at the one k-point (¼, ¼, ¼). Each run begins with a rough one in PBEsol, which in a charged cell gives a BRMIX warning, as it starts from neutral atoms. Every run is a single point at a structure that r²SCAN relaxed in our DFT code, in a cell that a learned potential had quenched. A defect's structure is a minimum from a search about one site. It needn't be the lowest there, nor its charge the stable one. The cell has one defect for about 100 O, and a uniform background cancels any charge. Its O are matched to the perfect film's by the least movement, which also names any vacant site, and a distance from the defect is from the nearest of that site and its H. r²SCAN and LAK are meta-GGAs, and HSE06 is a screened hybrid. A shift is a core electron's binding energy, as XPS sees it, less its element's mean in the perfect cell. An initial-state shift has no hole, and is that of the depth of r²SCAN's 1s level, for the metals too. A shift with the hole comes from the cost in total energy of taking an electron from one atom's O 1s, In 3d, Ga 2p or Zn 2p shell and out of the cell, while the valence electrons relax, without spin, and the atoms and the other core electrons are held. That cost less the 1s level's depth is set against its mean over eight O, or two atoms of that metal, drawn at random from the perfect cell, and the difference is added to the initial-state shift. A defect's cell is aligned with the perfect one on the levels of the half of the atoms that lie furthest from the defect. The atoms described are any hydroxyl's O, the nearest metal to any H on metal and, where electrons are trapped, the nearby metal or pair of metals whose spheres gain most s electrons in r²SCAN. Beside an H, those must also match the metals that hold the electrons in our DFT code. If that leaves no O or no metal, the most changed one is added, which is that within 4 Å whose 1s level the defect moves most, up or down. In, Ga and Zn count as bonded to O within 2.65, 2.35 and 2.5 Å, and to H within 2.45, 2.2 and 2.25, and H to O within 1.3. An initial-state shift can have the wrong sign beside a defect: in our first 450 or so defects, r²SCAN's hole added 0.4 to 1.0 eV at a hydroxyl, and took 0.3 to 1.0 eV from a metal with trapped electrons, 0.2 ± 0.1 from a hydride's metal and 0.1 ± 0.2 from an O beside a vacancy. Beside a charged defect that was alone, with no free carriers, the shifts would be roughly 0.2 eV higher for each positive charge and lower for each negative one, which can be 100% of them, and that isn't added. The few drawn atoms leave the zero of the shifts with a hole unsure by about 0.04 eV, or 8% of a shift of 0.5 eV. In five defects' cells, a cutoff of 600 eV or four k-points moved r²SCAN's shifts by at most 0.01 eV, or 2% of their mean size. Between gases, such shifts were within about 5% of those of PySCF with all electrons, though each metal had only two or three gases. No larger cell was tried, and no second code has repeated a film. Against hydroxyls' measured O 1s shifts in eight crystalline hydroxides and oxyhydroxides, r²SCAN's were 14% (0.16 eV) off on average, mostly too small, which passes our bar of 25%. LAK's and HSE06's were 12% off. In amorphous InGaZnO₄, ZnGa₂O₄ and ZnAl₂O₄, seven separations of O 1s from a metal's line, less the same in that metal's own oxide, were 92% (0.23 eV) off in r²SCAN, which misses that bar, though the sources themselves scatter by 0.1 to 0.3 eV. The shifts of metal–metal bonds in GaSe and InSe had the right sign and were 33% too small, but are too few for a test. No shift at a vacancy or a hydride was checked. Sites with no such form, which can be most of them, give no value. Two sites that lead to one form count once, and a quantity is over those that have it in all its methods. The methods share their atoms, so they can agree on a difference that is only the sample's scatter."], "members": [{"member": "In:Ga:Zn = 2:1:1, cooled at 10 K/ps", "note": "Over 34 values, with a standard error of about 0.24. In 4, the form lies over another that a wider search found at its site. In 1, the form relaxes to another structure in HSE06. In 16, the form leaves a lasting rearrangement of the film.", "r²SCAN": 1.26}, {"member": "In:Ga:Zn = 1:2:1, cooled at 10 K/ps", "note": "Over 34 values, with a standard error of about 0.30. In 12, the form leaves a lasting rearrangement of the film. In 4, the form lies over another that a wider search found at its site. In 2, the form relaxes to another structure in HSE06.", "r²SCAN": 1.88}]}, {"quantity": "the mean over a film of the change from the perfect film in the number of the cell's O with an initial-state shift of over +0.8 eV at charge 0", "methods_and_checks": ["Plane-wave PAW DFT in VASP 6.6.1, with the potentials In_d, Ga_d_GW, Zn, O and H, at 450 eV, in a periodic amorphous cell of about 72 metal atoms, made self-consistent at the one k-point (¼, ¼, ¼). Each run begins with a rough one in PBEsol, which in a charged cell gives a BRMIX warning, as it starts from neutral atoms. Every run is a single point at a structure that r²SCAN relaxed in our DFT code, in a cell that a learned potential had quenched. A defect's structure is a minimum from a search about one site. It needn't be the lowest there, nor its charge the stable one. The cell has one defect for about 100 O, and a uniform background cancels any charge. Its O are matched to the perfect film's by the least movement, which also names any vacant site, and a distance from the defect is from the nearest of that site and its H. r²SCAN and LAK are meta-GGAs, and HSE06 is a screened hybrid. A shift is a core electron's binding energy, as XPS sees it, less its element's mean in the perfect cell. An initial-state shift has no hole, and is that of the depth of r²SCAN's 1s level, for the metals too. A shift with the hole comes from the cost in total energy of taking an electron from one atom's O 1s, In 3d, Ga 2p or Zn 2p shell and out of the cell, while the valence electrons relax, without spin, and the atoms and the other core electrons are held. That cost less the 1s level's depth is set against its mean over eight O, or two atoms of that metal, drawn at random from the perfect cell, and the difference is added to the initial-state shift. A defect's cell is aligned with the perfect one on the levels of the half of the atoms that lie furthest from the defect. The atoms described are any hydroxyl's O, the nearest metal to any H on metal and, where electrons are trapped, the nearby metal or pair of metals whose spheres gain most s electrons in r²SCAN. Beside an H, those must also match the metals that hold the electrons in our DFT code. If that leaves no O or no metal, the most changed one is added, which is that within 4 Å whose 1s level the defect moves most, up or down. In, Ga and Zn count as bonded to O within 2.65, 2.35 and 2.5 Å, and to H within 2.45, 2.2 and 2.25, and H to O within 1.3. An initial-state shift can have the wrong sign beside a defect: in our first 450 or so defects, r²SCAN's hole added 0.4 to 1.0 eV at a hydroxyl, and took 0.3 to 1.0 eV from a metal with trapped electrons, 0.2 ± 0.1 from a hydride's metal and 0.1 ± 0.2 from an O beside a vacancy. Beside a charged defect that was alone, with no free carriers, the shifts would be roughly 0.2 eV higher for each positive charge and lower for each negative one, which can be 100% of them, and that isn't added. The few drawn atoms leave the zero of the shifts with a hole unsure by about 0.04 eV, or 8% of a shift of 0.5 eV. In five defects' cells, a cutoff of 600 eV or four k-points moved r²SCAN's shifts by at most 0.01 eV, or 2% of their mean size. Between gases, such shifts were within about 5% of those of PySCF with all electrons, though each metal had only two or three gases. No larger cell was tried, and no second code has repeated a film. Against hydroxyls' measured O 1s shifts in eight crystalline hydroxides and oxyhydroxides, r²SCAN's were 14% (0.16 eV) off on average, mostly too small, which passes our bar of 25%. LAK's and HSE06's were 12% off. In amorphous InGaZnO₄, ZnGa₂O₄ and ZnAl₂O₄, seven separations of O 1s from a metal's line, less the same in that metal's own oxide, were 92% (0.23 eV) off in r²SCAN, which misses that bar, though the sources themselves scatter by 0.1 to 0.3 eV. The shifts of metal–metal bonds in GaSe and InSe had the right sign and were 33% too small, but are too few for a test. No shift at a vacancy or a hydride was checked. Sites with no such form, which can be most of them, give no value. Two sites that lead to one form count once, and a quantity is over those that have it in all its methods. The methods share their atoms, so they can agree on a difference that is only the sample's scatter."], "members": [{"member": "In:Ga:Zn = 2:1:1, cooled at 10 K/ps", "note": "Over 33 values, with a standard error of about 0.12. In 4, the form leaves a lasting rearrangement of the film. In 3, the form is shallow in r²SCAN, and may ionise in a larger cell. In 1, the form lies over another that a wider search found at its site.", "r²SCAN": 0.12}, {"member": "In:Ga:Zn = 1:2:1, cooled at 10 K/ps", "note": "Over 32 values, with a standard error of about 0.20. In 7, the form leaves a lasting rearrangement of the film.", "r²SCAN": 0.16}]}]}